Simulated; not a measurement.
{"formula": "Ti2AuGa", "space_group": "Cmmm", "property": "Bader charges", "method": {"name": "r²SCAN, with Bader's analysis of the density", "program": "our DFT code", "known_error": "In our tests on over 100 crystals, our DFT code's and VASP's mean charges of an element differed by 0.01 e in the median, and by about 0.3 e at most, in perchlorates, where our DFT code's match a calculation with all the electrons."}, "notes": ["A Bader charge is not an oxidation state: in a salt it's usually smaller, and in an alloy it also counts how the atoms share the space.", "Our own script averages the atoms' charges, and gives any maximum of the density on a bond between two like atoms of a non-metal or metalloid to those atoms.", "Electrons between the atoms, as in an electride, count as an atom's unless the density has a maximum there.", "The values leave out spin–orbit coupling.", "The remaining notes are on the crystal's structure and ground state.", "r²SCAN can give a metal moments that are too large, or that the real one lacks, and can choose the wrong order."], "caution": "The crystal's structure or ground state is in some doubt; see the notes after the results.", "structure": {"cell": {"a": 5.677, "b": 7.894, "c": 2.911}, "sites": [["Ti", "4e", 0.25, 0.25, 0], ["Au", "2c", 0.5, 0, 0.5], ["Ga", "2d", 0, 0, 0.5]], "relaxed_in": "r²SCAN", "starting_structure": "a calculated one from the Alexandria database"}, "values": {"mean_charges_e": {"Ti": 1.19, "Au": -1.57, "Ga": -0.81}, "mean_basin_volumes_Å3": {"Ti": 11.4, "Au": 23.4, "Ga": 19.1}}, "ground_state": {"method": "r²SCAN", "program": "our DFT code", "energy_above_hull_meV_per_atom": 9, "magnetic_order": "antiferromagnetic", "kind_of_order_is_decided_in_this_method": false}, "notes_on_the_results": {"notes": ["The remaining notes are on the crystal's structure and ground state.", "The magnetic order is undecided, since the lowest states are too close to rank with confidence.", "In its magnetic order, a distortion shifts atoms by up to 0.02 Å, which is averaged out in the structure that is given."]}, "run_times": {"this_property": ["Our DFT code, r²SCAN single point with Bader charges (16 atoms, 768 k-points, spin-polarised): 51 s on 16 vCPUs (AMD EPYC)."]}}